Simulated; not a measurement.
{"formula": "Cs2MnSe2", "space_group": "Ibam", "property": "infrared spectrum", "method": {"name": "r²SCAN+rVV10, from the harmonic vibrations at Γ and the Born charges, with those charges from Berry phases, and with the electronic permittivity in HSE06", "program": "dft", "known_error": "In our tests of r²SCAN on 200 measured infrared and Raman lines of 41 crystals, half of the frequencies were within 1.6% and nine in ten within 7%, soft ones worst, but no intensity was compared with a measurement; none of those tests was on a magnet."}, "notes": ["In our tests HSE06's electronic permittivity was 5% below the measured one in MnO, and 7 to 25% below PBEsol+U's in four oxides.", "By symmetry, the optical modes are 4Ag + 5B1g + 3B2g + 3B3g, seen in Raman spectra alone; 2B1u + 4B2u + 4B3u, seen in infrared spectra alone; and 2Au, seen in neither.", "Only a few kinds of bond are examined in naming a mode's motion, so it may also stretch others.", "The lines are at their harmonic, transverse frequencies. Stability away from Γ wasn't calculated. Intensities are areas, averaged over directions and for a mole of the formula as it's written. A relative one has the largest as 100, and is null where symmetry forbids the line. Brackets give the direction of the field that is absorbed. Only the main shares of the kinetic energy are given.", "The remaining notes are on the crystal's structure and ground state.", "Without a U, the gap in r²SCAN+rVV10 of a compound with moments on an open d shell can be several times too narrow.", "r²SCAN+rVV10 can choose the wrong magnetic order, or give one to a crystal that really has none."], "structure": {"cell": {"a": 7.535, "b": 14.323, "c": 6.596}, "sites": [["Cs", "8j", 0.1612, 0.3512, 0], ["Mn", "4a", 0, 0, 0.25], ["Se", "8j", 0.1796, 0.0972, 0]], "relaxed_in": "r²SCAN+rVV10", "starting_structure": "a measured one from the Crystallography Open Database"}, "values": {"infrared_active_lines": 10, "strongest_line_cm-1": 199, "its_intensity_km_per_mol": 216, "total_intensity_km_per_mol": 521, "highest_polar_longitudinal_frequency_cm-1": 234, "lines": [{"frequency_cm-1": 46, "symmetry": "B3u (∥ a)", "relative_intensity": 1, "raman_active": false, "kinetic_energy": "Cs 90%"}, {"frequency_cm-1": 48, "symmetry": "B1g", "relative_intensity": null, "raman_active": true, "kinetic_energy": "Cs 89%"}, {"frequency_cm-1": 51, "symmetry": "B3g", "relative_intensity": null, "raman_active": true, "kinetic_energy": "Cs 95%"}, {"frequency_cm-1": 52, "symmetry": "Ag", "relative_intensity": null, "raman_active": true, "kinetic_energy": "Cs 89%"}, {"frequency_cm-1": 53, "symmetry": "B1g", "relative_intensity": null, "raman_active": true, "kinetic_energy": "Cs 50%, Se 49%"}, {"frequency_cm-1": 55, "symmetry": "B2u (∥ b)", "relative_intensity": 3, "raman_active": false, "kinetic_energy": "Cs 88%"}, {"frequency_cm-1": 65, "symmetry": "Au", "relative_intensity": null, "raman_active": false, "kinetic_energy": "Cs 98%"}, {"frequency_cm-1": 65, "symmetry": "Ag", "relative_intensity": null, "raman_active": true, "kinetic_energy": "Cs 86%"}, {"frequency_cm-1": 66, "symmetry": "B1g", "relative_intensity": null, "raman_active": true, "kinetic_energy": "Cs 58%, Se 41%"}, {"frequency_cm-1": 66, "symmetry": "B2g", "relative_intensity": null, "raman_active": true, "kinetic_energy": "Cs 92%"}, {"frequency_cm-1": 75, "symmetry": "B3u (∥ a)", "relative_intensity": 25, "raman_active": false, "kinetic_energy": "Se 57%, Cs 41%"}, {"frequency_cm-1": 78, "symmetry": "B1u (∥ c)", "relative_intensity": 19, "raman_active": false, "kinetic_energy": "Cs 44%, Se 39%, Mn 17%"}, {"frequency_cm-1": 84, "symmetry": "B2u (∥ b)", "relative_intensity": 8, "raman_active": false, "kinetic_energy": "Se 82%, Cs 17%"}, {"frequency_cm-1": 88, "symmetry": "Ag", "relative_intensity": null, "raman_active": true, "kinetic_energy": "Se 75%, Cs 25%"}, {"frequency_cm-1": 90, "symmetry": "B2u (∥ b)", "relative_intensity": 15, "raman_active": false, "kinetic_energy": "Se 42%, Cs 40%, Mn 19%"}, {"frequency_cm-1": 95, "symmetry": "B2g", "relative_intensity": null, "raman_active": true, "kinetic_energy": "Se 55%, Mn 38%"}, {"frequency_cm-1": 98, "symmetry": "B3g", "relative_intensity": null, "raman_active": true, "kinetic_energy": "Se 61%, Mn 36%"}, {"frequency_cm-1": 103, "symmetry": "B3u (∥ a)", "relative_intensity": 3, "raman_active": false, "kinetic_energy": "Se 72%"}, {"frequency_cm-1": 119, "symmetry": "B1g", "relative_intensity": null, "raman_active": true, "kinetic_energy": "Se 64%, Mn 33%"}, {"frequency_cm-1": 152, "symmetry": "Au", "relative_intensity": null, "raman_active": false, "kinetic_energy": "Se 98%"}, {"frequency_cm-1": 174, "symmetry": "Ag", "relative_intensity": null, "raman_active": true, "kinetic_energy": "Se 100%"}, {"frequency_cm-1": 181, "symmetry": "B3g", "relative_intensity": null, "raman_active": true, "kinetic_energy": "Mn 64%, Se 34%", "motion": "stretches Mn–Se"}, {"frequency_cm-1": 181, "symmetry": "B2g", "relative_intensity": null, "raman_active": true, "kinetic_energy": "Mn 61%, Se 38%", "motion": "stretches Mn–Se"}, {"frequency_cm-1": 199, "symmetry": "B1u (∥ c)", "relative_intensity": 100, "raman_active": false, "kinetic_energy": "Mn 72%, Se 28%", "motion": "stretches Mn–Se"}, {"frequency_cm-1": 213, "symmetry": "B3u (∥ a)", "relative_intensity": 34, "raman_active": false, "kinetic_energy": "Mn 67%, Se 33%", "motion": "stretches Mn–Se"}, {"frequency_cm-1": 217, "symmetry": "B2u (∥ b)", "relative_intensity": 35, "raman_active": false, "kinetic_energy": "Mn 65%, Se 35%", "motion": "stretches Mn–Se"}, {"frequency_cm-1": 226, "symmetry": "B1g", "relative_intensity": null, "raman_active": true, "kinetic_energy": "Mn 65%, Se 34%", "motion": "stretches Mn–Se"}]}, "ground_state": {"method": "r²SCAN+rVV10", "program": "dft", "energy_above_hull_meV_per_atom": 0, "magnetic_order": "antiferromagnetic"}, "notes_on_the_results": {"notes": ["The Born charges, as means over directions and each element's atoms, are 1.25 for Cs, 1.50 for Mn and −2.00 for Se. A line's dipole needn't follow from the mean Born charges, since their principal values run from 1.06 to 2.33 for Mn and from −2.37 to −1.30 for Se."]}, "run_times": {"this_property": ["r²SCAN+rVV10 finite-difference Γ-point phonons with their ground state (10 atoms, 48 k-points, spin-polarised): 2.5 min on 16 vCPUs (AMD EPYC).", "r²SCAN+rVV10 single point with Berry-phase polarisation, 11 runs (10 atoms, 5×5×5 k-mesh, spin-polarised): 21 to 40 s each on 16 vCPUs (AMD EPYC), summing to 6.1 min.", "HSE06 single point (10 atoms, 16 k-points, spin-polarised): 38 s on 16 vCPUs (AMD EPYC).", "HSE06 DFPT permittivity and Born charges with their ground state (10 atoms, 16 k-points, further k-points of its own for the field's response, spin-polarised): 4.6 min on 32 vCPUs (AMD EPYC).", "Together these used 4.9 vCPU-hours."]}}